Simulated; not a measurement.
{"formula": "Mn3Cr3O8", "space_group": "C2/m", "property": "relaxed structure and formation energy", "method": {"name": "r²SCAN+U (U = 1.7 eV on Mn and 1 eV on Cr)", "program": "dft", "known_error": "On oxides and halides with a U in our tests, it missed measured formation enthalpies by 0.03 eV per atom and volumes by 1% on average. Its competing phases and elements may have used any of our builds. Put on one zero, their energies agreed within 0.13 meV per atom in nine of ten, but about one magnetic run in fifty ended in another state."}, "notes": ["A learned potential took the relaxation's first steps, and DFT finished it. No distortion of lower symmetry was looked for, except any that an order of spins or orbitals brings, so the crystal may be unstable against one.", "The hull is built from a list of measured and predicted phases of these elements, in the same method. Most of those were relaxed by a learned potential and then loosely by DFT, which in a few left the potential's cell as it was.", "The energies of the metals with a U, and of O₂, F₂ and Cl₂, each have a shift that is fitted to measured formation enthalpies.", "A label such as Mn1 counts that element's sites, in the structure's order.", "The formation energy is relative to Mn's fitted energy, Cr's fitted energy and O₂'s fitted energy.", "The relaxed crystal is itself among the listed phases, one from the Materials Project.", "In our tests on oxides, the gap in r²SCAN with a U missed measured ones by 0.5 eV on average, and was about as often too wide as too narrow.", "r²SCAN+U can choose the wrong magnetic order, or give one to a crystal that really has none.", "With a U, an order of the d orbitals can distort a crystal far more than it really does."], "caution": "Some of these results are doubtful; see the notes after them.", "structure": {"cell": {"a": 10.342, "b": 5.977, "c": 5.905, "beta": 123.6}, "sites": [["Mn", "2a", 0, 0, 0], ["Mn", "4i", 0.3796, 0, 0.1235], ["Cr", "2c", 0, 0, 0.5], ["Cr", "4f", 0.25, 0.25, 0.5], ["O", "4i", 0.2326, 0, 0.7088], ["O", "4i", 0.2538, 0, 0.2843], ["O", "8j", 0.0177, 0.2195, 0.2602]], "relaxed_in": "r²SCAN+U (U = 1.7 eV on Mn and 1 eV on Cr)", "before_relaxation": {"source": "a calculated one from the Materials Project", "space_group": "R-3m", "cell": {"a": 6.089, "c": 14.972}, "sites": [["Mn", "3a", 0, 0, 0], ["Mn", "6c", 0, 0, 0.3753], ["Cr", "9d", 0.5, 0, 0.5], ["O", "6c", 0, 0, 0.2363], ["O", "18h", 0.1505, 0.8495, 0.0896]]}}, "values": {"formation_energy_eV_per_atom": -2.259, "energy_above_hull_meV_per_atom": 10, "band_gap_eV": 0.98, "gap_is_direct": false, "least_direct_gap_eV": 1.21, "density_g_per_cm3": 4.9, "volume_Å3_per_atom": 10.86, "magnetic_order": "ferrimagnetic", "kind_of_order_is_decided_in_this_method": true, "net_moment_μB_per_formula_unit": 3.0, "dimensions_of_bonding": 3, "is_polar": false, "nearest_neighbours_Å": {"Mn–O": 1.95, "Cr–O": 1.98}, "neighbours": {"Mn1": "6 O (4 at 1.95 and 2 at 2.20 Å) [MnO₆ octahedron, uneven bonds, angles 81 to 99°]", "Mn2": "4 O (1 at 1.99, 1 at 2.05 and 2 at 2.06 Å) [MnO₄ tetrahedron]", "Cr1 and Cr2": "6 O at 1.98 to 2.01 Å [CrO₆ octahedron, angles 81 to 99°]", "O1": "3 Cr at 2.01 Å and 1 Mn at 2.05 Å", "O2 and O3": "2 Cr at 1.98 to 2.01 Å and 2 Mn at 1.95 to 2.20 Å"}, "shortest_distances_of_other_pairs_Å": {"Mn–Cr": 2.95, "Cr–Cr": 2.99, "Mn–Mn": 3.47}, "lowest_mixture_of_other_formulas": [{"formula": "MnCr2O4", "space_group": "Fd-3m", "share_of_atoms": 0.75, "formation_energy_eV_per_atom": -2.337, "structure_is_from": "the Materials Project"}, {"formula": "Mn3O4", "space_group": "I4_1/amd", "share_of_atoms": 0.25, "formation_energy_eV_per_atom": -2.061}], "energy_above_that_mixture_meV_per_atom": 10}, "notes_on_the_results": {"notes": ["The crystal's relaxation began in space group R-3m with 14 atoms in the primitive cell, and didn't keep that symmetry.", "Through its 6 O, Mn1 shares edges with 6 Cr, and corners with 6 Mn (Mn–O–Mn 117 to 120°). Through its 4 O, Mn2 shares corners with 3 Mn (Mn–O–Mn 117 to 120°) and 9 Cr. Through its 6 O, each Cr shares edges with 2 Mn and 4 Cr, and corners with 6 Mn.", "No other structure of this formula was found to lie lower.", "Against the structure on which the magnetic orders were first compared, the lowest one's relaxation strains the crystal by up to 2.2% and shifts atoms by up to 0.12 Å.", "Occupations of the d shells' natural orbitals, out of 1 for each spin, with U = 1 eV on Cr and 1.7 eV on Mn: Mn1, majority 1.00 × 2, 0.99, 0.98, 0.46 and minority 0.25, 0.17, 0.08, 0.07, 0.06; Mn2, majority 1.00 × 2, 0.99 × 2, 0.98 and minority 0.09, 0.08, 0.07, 0.04, 0.03; Cr2, majority 0.98 × 3, 0.30 × 2 and minority 0.26, 0.23, 0.10 × 2, 0.08; Cr1, majority 0.98 × 3, 0.32, 0.31 and minority 0.24, 0.23, 0.09 × 2, 0.08.", "The electrons with a U may settle in several states, and this is the lowest that a search found in this cell. The orbitals with a U have less symmetry than the starting structure, and the atoms were free to follow.", "The band gap is indirect, from the zone-boundary point k = (1, 0, −0.5) to a point near k = (0, 0.44, 0.5). Both edges of the gap belong to the minority spin. The least direct gap within one spin lies at a point near k = (0.98, 0.32, −0.49). Here k is in the reciprocal axes of the conventional cell."]}, "run_times": {"relaxation_and_ground_state": ["r²SCAN+U single point, 56 runs (spin-polarised): from 6 s (14 atoms, 4×4×4 k-mesh) to 2.8 min (14 atoms, 240 k-points) on 4 vCPUs, summing to 30 min.", "r²SCAN+U single point, 2 runs (14 atoms, spin-polarised, light settings): 3 s (48 k-points) and 3 s (5×5×5 k-mesh) on one H100 GPU.", "r²SCAN+U single point, 7 runs (spin-polarised): from 10 s (14 atoms, 9×9×9 k-mesh) to 2.5 min (28 atoms, 64 k-points, light settings) on 16 vCPUs, summing to 5.0 min.", "r²SCAN+U search for the lowest filling of the orbitals, 3 runs (14 atoms, 16 k-points, spin-polarised, light settings): 7 s to 1.9 min each on 4 vCPUs (Intel Xeon 6975P-C), summing to 2.7 min.", "r²SCAN+U relaxation, 2 runs (14 atoms, spin-polarised): 27 s (245 k-points, 2 steps) and 33 s (6×6×6 k-mesh, 5 steps) on 4 vCPUs (AMD EPYC).", "r²SCAN+U relaxation, 6 runs (spin-polarised): from 19 s (14 atoms, 5×5×5 k-mesh, 9 steps) to 73 s (14 atoms, 320 k-points, 9 steps) on 16 vCPUs, summing to 4.7 min.", "r²SCAN+U relaxation, 5 runs (spin-polarised): from 5 s (14 atoms, 5×5×5 k-mesh, 7 steps) to 13 s (28 atoms, 196 k-points, 10 steps) on one H100 GPU, summing to 36 s.", "r²SCAN+U single point, 2 runs (28 atoms, 64 k-points, spin-polarised, light settings): 92 s to 2.3 min each on 4 vCPUs (Intel Xeon).", "r²SCAN+U single point with band energies, 3 runs (14 atoms, 294 k-points, spin-polarised): from 33 s (bands at 46 k-points) to 62 s (bands at 137 k-points) on 4 vCPUs, summing to 2.2 min.", "Together these used 5.2 vCPU-hours and 41 s of an H100."]}}